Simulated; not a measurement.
{"material": "amorphous SiO₂/largely crystalline HfO₂ with an oxide layer of 50% P and 50% U", "family": "dipole layers between amorphous silica and largely crystalline hafnia", "design": {"dopant": "U", "codopant": "P", "share": 50}, "added_cations_1e14_per_cm2": {"P": 3.63, "U": 3.63}, "method": "Learned potentials made this structure. NEP89 quenched the two films, and PET-MAD relaxed them, and then, with every mass set to 25 u, melted the middle of the stack at 5000 K, held it at 3200 K for 4.5 ps, cooled it to 1400 K in 9 ps and then to 100 K, and relaxed it. r²SCAN in our DFT code at 500 eV (PAW, Γ point, dipole correction) then relaxed it for up to 12 steps, towards 0.12 eV/Å. Atoms tagged 0 stayed where the potentials put them, and those tagged 2 moved as one body. The undoped stacks' and crystalline oxides' values were calculated beforehand in our DFT code, with the same PAW files. A threshold shift is the vacuum step of a blank, which is the same stack with a layer of HfO₂, less this stack's. In trials with P alone, no chain of bonds joined the silica to the hafnia in 3 of 16 cells. The shift of such a cell is that of two separate faces with the oxide between them, and not of a bonded gate stack.", "check_against_measurements": {"summary": "This method missed its check against measured shifts twice. At first, against the stack with no layer, only three of La, Al, Y, Mg and Sc had the right sign, where four were asked. The blank was brought in after that, and Ti, Ta, Sr and three lanthanides were tried, the last with Y standing in for them in the melt. Differences between layers were then 0.32 V off (root mean square), where 0.25 was allowed and predicting no change gives 0.44. Against the blank, ten of the 11 shifts were too negative, and two of the three measured as positive weren't reproduced. The most negative shift was about twice the largest reported for it, and for the four new elements with negative measured shifts, differences were no better than predicting none. So the check supports a large change's direction, and not its size. Most measured doses are unknown, and two values are inferred from abstracts. The other elements, and the gap, thickness and energy, are unchecked.", "properties": {"threshold shift": {"bar": "missed, with differences between layers 0.32 V off, where 0.25 was allowed and predicting no change gives 0.44, and two of three measured positive shifts not reproduced", "least_change_taken_as_resolved": "0.75 V"}}}, "limits": "There is no silicon channel, gate metal or fixed charge, and the layer was put at the interface by hand. The potentials have no explicit long-range electrostatics. PET-MAD's energies favour large dipoles more than r²SCAN's do, so it probably exaggerates differences between layers. The slab's free faces can set its gap. The melt's height is fixed by an assumed volume for each oxide, which the added thickness mostly repeats.", "zero_of_the_shifts": "The blank only adds HfO₂ to HfO₂, which should shift nothing, yet its vacuum step lies 0.26 ± 0.05 V from that of the stack with no layer, for an unknown cause. So the zero of these shifts is unsure by about that much, and those from the blank were mostly more negative than the measured ones.", "cells": 119, "threshold_shift_V": {"mean": -0.467, "standard_error": 0.073}, "added_thickness_angstrom": {"mean": 4.075, "standard_error": 0.029}, "slab_gap_r2SCAN_plus_HSE06_opening_eV": {"mean": 2.727, "standard_error": 0.1}, "energy_per_cation_from_crystalline_oxide_eV": {"mean": -0.34, "standard_error": 0.031}, "single_cells_shifts_V": [0.54, 0.27, 0.16, -0.45, -0.55, -0.28, -0.0, -1.17, -1.81, -0.45, 0.22, -0.18, 0.78, -0.65, 0.04, -1.62, -1.3, 0.8, -0.75, 0.48, 0.82, -1.2, -1.11, -0.7, -1.25, -0.46, -0.42, -1.44, 0.03, 0.09, -1.37, 0.6, 0.3, -1.55, -0.64, -2.27, -0.64, 0.02, -0.28, -0.88, -0.06, 0.61, -0.34, 0.82, 0.34, -0.97, 0.14, -1.13, 1.36, 0.53, 0.4, -0.99, -1.0, -1.39, -1.46, 0.9, 0.03, -1.18, -1.07, -0.75, -1.45, 1.35, -0.95, -0.06, -0.5, -0.48, 1.38, 1.17, -1.89, -0.08, -0.65, -0.84, -1.44, -0.78, -1.26, -0.75, -0.15, -1.15, 0.32, -0.68, 0.19, -1.12, -2.44, -0.19, -1.22, -0.62, -0.0, 0.71, 1.14, -0.91, -1.3, 0.26, -1.6, -0.24, -1.15, 0.25, -1.06, -0.52, -1.01, 0.04, -0.41, -0.86, -0.11, -1.84, -1.05, -0.46, -0.61, -0.74, -0.73, -0.46, -0.41, -0.99, -0.68, -0.3, -0.59, -1.59, 0.32, 0.08, -0.99], "report": "Means over 119 cells, each ± its standard error. Learned potentials melted, quenched and relaxed them, and r²SCAN relaxed their middles further.\nLeft out: 9 because the gap was under 0.2 eV.\nThreshold shift from the blank: −0.47 ± 0.07 V. Single cells scatter by 0.80 V, with quartiles of −1.05, −0.52 and +0.06 V.\nThat is a dipole of −0.17 ± 0.03 D for each added cation, counted positive where the hafnia's side is positive.\nFrom the stack with no layer, the shift would be −0.19 ± 0.08 V. The check against measurements didn't settle which zero is better.\nFormal ionic charges on the same atoms, with no electronic screening, would give −1.20 ± 0.35 V from the blank.\nIn 4 of the cells, HSE06 at fixed atoms moves the shift by −0.01 ± 0.03 V. That isn't included.\nNo measured shift was compared for P.\nNo measured shift was compared for U.\nP: effective coordination number 3.9, with P–O bonds of 1.54 Å. Of its oxygens, 16% also bind Si and 55% Hf. Its depths have a standard deviation of 2.2 Å.\nU: effective coordination number 4.1, with U–O bonds of 1.98 Å. Of its oxygens, 16% also bind Si and 45% Hf. Its depths have a standard deviation of 1.8 Å.\nAgainst the stack with no layer, Si–O–Si bridges change by +0.5 ± 0.2 a cell, and oxygens on just one Si by −0.9 ± 0.3. Against the blank, whose HfO₂ itself opens about two bridges, they change by +2.6 ± 0.2 and −5.1 ± 0.3.\nThickness added to the stack with no layer: +4.07 ± 0.03 Å. The melt was held 3.89 Å taller, by an assumed 53.6 Å³ for each added cation with its oxygen, so this thickness mostly repeats an input.\nGap of the whole slab: 2.73 ± 0.10 eV, against 5.09 in the blank. It is r²SCAN's mean of 1.28 eV, plus the 1.45 eV that HSE06 adds in 4 of the cells.\nIn r²SCAN the highest filled state lies 92% on O, with 45% in the two unmelted outer layers. In r²SCAN the lowest empty state lies 90% on U, 10% on O, with 0% in the two unmelted outer layers. A state's shares are as our DFT code divides it among the atoms, and another division would give other shares.\nEnergy to take in a cation from P₂O₅ (space group 62, relaxed in r²SCAN in VASP) and UO₃ (space group 19, relaxed in r²SCAN in VASP): −0.34 ± 0.03 eV. It includes what the fast quench leaves in the glass.\nIn trials with P alone, no chain of bonds joined the silica to the hafnia in 3 of 16 cells. The shift of such a cell is that of two separate faces with the oxide between them, and not of a bonded gate stack.\nr²SCAN's root mean square force on the melted atoms was 0.36 eV/Å before it relaxed them. The largest force left in a cell has a median of 0.11 eV/Å, and is at most 2.00.", "run_times": ["melt and quench of 2 cells with the learned potential PET-MAD, 64 runs (174 atoms): 2,369 to 5,615 s each on 4 vCPUs (AMD EPYC, Intel Xeon).", "r²SCAN relaxation in our DFT code, 128 runs (174 atoms): 483 to 8,116 s each on 16 vCPUs (AMD EPYC, Intel Xeon).", "HSE06 single point in our DFT code, 4 runs (174 atoms): 619 to 844 s each on 16 vCPUs (AMD EPYC)."]}